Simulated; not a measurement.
{"formula": "ZnVO(AsO4)", "space_group": "Pnma", "property": "a calculation that gave no result", "of": {"calculation": "magnetocrystalline anisotropy", "settings": {"functional": "r2SCAN", "self-consistent": false}}, "method": {"name": "magnetocrystalline anisotropy, for the crystal as relaxed in r²SCAN", "program": "dft"}, "notes": ["The remaining notes are on the crystal's structure and ground state.", "r²SCAN can choose the wrong magnetic order, or give one to a crystal that really has none."], "caution": "The crystal's structure or ground state is in some doubt; see the notes after the results.", "structure": {"cell": {"a": 8.63, "b": 5.935, "c": 8.049}, "sites": [["Zn", "4c", 0.1714, 0.25, 0.3331], ["V", "4a", 0, 0, 0], ["As", "4c", 0.2028, 0.25, 0.711], ["O", "4c", 0.0815, 0.25, 0.1229], ["O", "4c", 0.0815, 0.25, 0.5502], ["O", "4c", 0.3887, 0.25, 0.6369], ["O", "8d", 0.1808, 0.0193, 0.8355]], "relaxed_in": "r²SCAN", "starting_structure": "a calculated one from the Materials Project"}, "ground_state": {"method": "r²SCAN", "program": "dft", "energy_above_hull_meV_per_atom": 79, "magnetic_order": "antiferromagnetic"}, "notes_on_the_results": {"notes": ["The anisotropy is not settled, since the spins' response to spin–orbit coupling comes out unstable. An unstable response may be the method's fault, or the calculated collinear order may be no minimum.", "The remaining notes are on the crystal's structure and ground state.", "The crystal's relaxation began in space group P2_12_12_1 with 32 atoms in the primitive cell, and ended within 0.03 Å of the higher symmetry of space group Pnma.", "Without a U, the gap in r²SCAN of a compound with moments on an open d shell can be several times too narrow."]}, "run_times": {"this_calculation": ["r²SCAN single point with force-theorem magnetic anisotropy, stopped by an error, 3 runs (32 atoms, 36 k-points, spin-polarised): 78 s to 2.2 min each on 16 vCPUs, summing to 5.2 min."]}}